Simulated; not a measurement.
{"formula": "Zr6Cu7Zn16", "space_group": "Fm-3m", "property": "optical response and colour of a metal", "method": {"name": "r²SCAN", "program": "dft", "known_error": "In our tests on 21 metals, its reflectance near 633 nm missed the measured one by 4 percentage points in the median, but by 19 to 28 in copper, TiN and AuAl₂, and in an earlier test by 38 in VN."}, "notes": ["The spectrum is that of independent particles, without local fields or spin–orbit coupling. The free electrons' damping isn't calculated, but taken as 0.1 eV. The transitions between bands are smeared by 0.1 eV, and their lifetimes, which would smooth peaks and dips, are left out.", "A reflectance is a flat surface's at normal incidence, and the colour is that of its mirror reflection in daylight. They and ε are means over polarisations. The film is free-standing and has that mean ε, and the sunlight is AM1.5G. The sphere is far smaller than the wavelength, and a value for a range is a mean over photon energy.", "r²SCAN puts the filled d bands of Cu too high, so any transitions from them begin too low, in a true metal by some tenths of an eV.", "The lowest plasmon is taken as the first energy at which ε₁ rises through zero with an ε₂ under 2, or under 5 if that zero is sharp. The strongest peak of energy loss can lie far higher. Over 8 eV ε₁ often grazes zero, so the plasmon can be many eV wide, and another zero could have counted. Its energy hasn't been tested against measurement."], "structure": {"cell": {"a": 11.995}, "sites": [["Zr", "24e", 0.3033, 0, 0], ["Cu", "4a", 0, 0, 0], ["Cu", "24d", 0, 0.25, 0.25], ["Zn", "32f", 0.12, 0.12, 0.12], ["Zn", "32f", 0.3319, 0.3319, 0.3319]], "relaxed_in": "r²SCAN", "starting_structure": "a calculated one from the Materials Project"}, "values": {"unscreened_plasma_energy_of_free_electrons_eV": 2.46, "lowest_plasmon_eV": 14.76, "interband_onset_eV": null, "reflectance_percent": {"450 nm": 49, "550 nm": 57, "633 nm": 58, "650 nm": 58}, "permittivity_at_633_nm": {"ε1": -4.1, "ε2": 21}, "interband_ε2": {"0.5 eV": 87, "0.75 eV": 54, "1 eV": 54, "1.25 eV": 43, "1.5 eV": 28, "2 eV": 20, "3 eV": 12, "5 eV": 11}, "plasmonic_quality_−ε1/ε2_at_633_nm": 0.2, "colour_CIELAB": {"L*": 80, "a*": -3, "b*": 7, "C*": 7}, "sunlight_absorbed_by_an_opaque_piece_percent": 38, "daylight_through_a_10_nm_film_percent": 23, "absorption_of_a_small_sphere_in_water_um2_per_um3": {"400 to 700 nm": 18, "700 to 1350 nm": 4.4}, "mean_interband_ε2_from_800_to_2500_nm": 50}, "ground_state": {"method": "r²SCAN", "program": "dft", "energy_above_hull_meV_per_atom": 0, "magnetic_order": "none"}, "notes_on_the_results": {"notes": ["The mean ε₁ first rises through zero at 0.77 eV, but with an ε₂ of 54 that is too damped to count as a plasmon. The lowest zero that is sharp, or has little loss, is the plasmon at 14.76 eV.", "Up to 8 eV, the mean ε₂ of the transitions between bands has a local peak of 14 at 4.0 eV. It is already over 1 at 0.3 eV, the lowest energy that is looked at, so no onset is given. A clear window, in which it stays under 1 just above the plasmon, is looked for only where the plasmon lies under 5 eV.", "Between 0.5 and 5 eV, a small sphere of it in water absorbs with its most prominent peak at 3.50 eV, where its cross-section for each volume is 35 μm² per μm³ and ε is −0.07 + 9.4i. By 5 eV that cross-section has risen further, to 50. The sphere's plasmon needs ε₁ near −3.5 and a small ε₂."]}, "run_times": {"this_property": ["r²SCAN single point with independent-particle optics (29 atoms, 5×5×5 k-mesh, 161 empty bands): 22 min on 16 vCPUs (Intel Xeon)."]}}